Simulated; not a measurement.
{"formula": "Tl2BaPbCl6", "space_group": "P2_1/c", "property": "Bader charges", "method": {"name": "r²SCAN+rVV10, with Bader's analysis of the density", "program": "our DFT code", "known_error": "In our tests on over 100 crystals, our DFT code's and VASP's mean charges of an element differed by 0.01 e in the median, and by about 0.3 e at most, in perchlorates, where our DFT code's match a calculation with all the electrons."}, "notes": ["A Bader charge is not an oxidation state: in a salt it's usually smaller, and in an alloy it also counts how the atoms share the space.", "Our own script averages the atoms' charges, and gives any maximum of the density on a bond between two like atoms of a non-metal or metalloid to those atoms.", "The values leave out spin–orbit coupling.", "The remaining notes are on the crystal's structure and ground state.", "Without spin–orbit coupling, the gap in r²SCAN+rVV10 of a halide of Tl or Pb is typically about 10% too narrow.", "With spin–orbit coupling a gap in r²SCAN+rVV10 is usually too narrow, so it needn't be nearer the real one than the gap without."], "values": {"mean_charges_e": {"Tl": 0.75, "Ba": 1.61, "Pb": 1.34, "Cl": -0.74}, "mean_basin_volumes_Å3": {"Tl": 31.9, "Ba": 27.1, "Pb": 23.8, "Cl": 34.5}}, "structure": {"cell": {"a": 7.193, "b": 8.252, "c": 13.057, "beta": 123.74}, "sites": [["Tl", "4e", 0.2872, 0.0902, 0.7487], ["Ba", "2a", 0, 0, 0], ["Pb", "2d", 0.5, 0, 0.5], ["Cl", "4e", 0.1074, 0.0553, 0.2573], ["Cl", "4e", 0.2252, 0.6711, 0.0608], ["Cl", "4e", 0.4174, 0.1883, 0.0672]], "relaxed_in": "r²SCAN+rVV10", "starting_structure": "a calculated one from the Alexandria database"}, "ground_state": {"method": "r²SCAN+rVV10", "program": "our DFT code", "energy_above_hull_meV_per_atom": 75, "magnetic_order": "none"}, "run_times": {"this_property": ["Our DFT code, r²SCAN+rVV10 single point with Bader charges (20 atoms, 72 k-points): 27 s on 16 vCPUs (Intel Xeon)."]}}